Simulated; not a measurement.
{"formula": "YAl", "space_group": "Cmcm", "property": "relaxed structure and formation energy", "method": {"name": "r²SCAN", "program": "dft", "known_error": "On alloys and other crystals with few anions or none in our tests, it missed measured formation enthalpies by 0.05 eV per atom and volumes by 1.5% on average. Its competing phases and elements may have used any of our builds. Put on one zero, their energies agreed within 0.13 meV per atom in nine of ten, but about one magnetic run in fifty ended in another state."}, "notes": ["A learned potential took the relaxation's first steps, and DFT finished it. No distortion of lower symmetry was looked for, except any that an order of spins or orbitals brings, so the crystal may be unstable against one.", "The hull is built from a list of measured and predicted phases of these elements, in the same method. Most of those were relaxed by a learned potential and then loosely by DFT, which in a few left the potential's cell as it was.", "In our tests the cohesive energies of 22 transition metals missed by 0.4 eV per atom on average, and a compound carries its elements' errors in proportion.", "The states at the Fermi level are averaged over about 0.1 eV.", "A label such as Al1 counts that element's sites, in the structure's order.", "A crystal with this formula and space group has been made, but this one began from another, predicted structure, and needn't have the same arrangement of atoms.", "The formation energy is relative to hcp Y (ferromagnetic in r²SCAN, unlike the real metal; the moments lower that metal by about 40 meV per Y atom) and fcc Al."], "structure": {"cell": {"a": 8.974, "b": 7.467, "c": 5.62}, "sites": [["Y", "8g", 0.1845, 0.3483, 0.25], ["Al", "4a", 0, 0, 0], ["Al", "4c", 0, 0.6916, 0.25]], "relaxed_in": "r²SCAN", "before_relaxation": {"source": "a calculated one from the Alexandria database", "space_group": "Cmcm", "cell": {"a": 9.027, "b": 7.48, "c": 5.6}, "sites": [["Y", "8g", 0.1858, 0.3482, 0.25], ["Al", "4a", 0, 0, 0], ["Al", "4c", 0, 0.6889, 0.25]]}}, "values": {"formation_energy_eV_per_atom": -0.47, "energy_above_hull_meV_per_atom": 9, "cohesive_energy_eV_per_atom": 4.33, "band_gap_eV": 0.0, "states_at_fermi_level_per_eV_per_atom": 0.56, "unenhanced_sommerfeld_coefficient_mJ_per_K2_per_mol_of_atoms": 1.33, "density_g_per_cm3": 4.09, "volume_Å3_per_atom": 23.54, "magnetic_order": "none", "dimensions_of_bonding": 3, "is_polar": false, "nearest_neighbours_Å": {"Al–Al": 2.7, "Y–Al": 3.05}, "neighbours": {"Y": "8 Al at 3.05 to 3.39 Å and 5 Y (1 at 3.31, 2 at 3.38 and 2 at 3.61 Å)", "Al1": "4 Al (2 at 2.70 and 2 at 2.81 Å) and 8 Y (4 at 3.36 and 4 at 3.39 Å) [icosahedron]", "Al2": "2 Al at 2.70 Å (63° apart) and 8 Y (2 at 3.05, 2 at 3.06 and 4 at 3.28 Å)"}, "lowest_mixture_of_other_formulas": [{"formula": "Y3Al2", "space_group": "I4/mcm", "share_of_atoms": 0.625, "formation_energy_eV_per_atom": -0.4, "structure_is_by_analogy": true}, {"formula": "YAl2", "space_group": "Fd-3m", "share_of_atoms": 0.375, "formation_energy_eV_per_atom": -0.581, "structure_is_from": "the Materials Project"}], "energy_above_that_mixture_meV_per_atom": -2}, "notes_on_the_results": {"notes": ["The crystal lies 9 meV per atom above another structure of this formula, one built by analogy with a form of TbAl, in space group Pbcm. That structure has a formation energy of −0.479 eV per atom and 23.5 Å³ per atom, and is listed with 16 atoms in its primitive cell. On its own mesh of k-points, that structure's gap is zero in r²SCAN.", "The relaxed crystal is itself among the listed phases.", "No lower state came from starting with parallel or opposed spins."]}, "run_times": {"relaxation_and_ground_state": ["The learned potential PET-MAD, first guess at the structure, which DFT may not use (8 atoms): 12 s on 4 vCPUs (Intel Xeon).", "r²SCAN single point, 9 runs (8 atoms): from 7 s (180 k-points, light settings) to 14 s (180 k-points, spin-polarised, light settings) on 4 vCPUs, summing to 1.8 min.", "r²SCAN single point, 2 runs (16 atoms, 90 k-points, spin-polarised, light settings): 8 to 9 s each on 16 vCPUs (Intel Xeon).", "r²SCAN relaxation (8 atoms, 200 k-points, 5 steps): 6 s on 16 vCPUs (Intel Xeon).", "r²SCAN single point with band energies (8 atoms, 240 k-points, bands at 222 k-points): 9 s on 16 vCPUs (Intel Xeon).", "Together these used 17 vCPU-minutes."]}}